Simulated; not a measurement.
{"formula": "AgCd2AlSe4", "space_group": "I-42m", "property": "infrared spectrum", "method": {"name": "r²SCAN+rVV10, from the harmonic vibrations at Γ and the Born charges, with the response to a field in r²SCAN", "program": "dft", "known_error": "In our tests of r²SCAN on 200 measured infrared and Raman lines of 41 crystals, half of the frequencies were within 1.6% and nine in ten within 7%, soft ones worst, but no intensity was compared with a measurement."}, "notes": ["By symmetry, the optical modes are 2A1 + 2B1, seen in Raman spectra alone; 4B2 + 6E, seen in both Raman and infrared spectra; and A2, seen in neither.", "The lines are at their harmonic, transverse frequencies. Stability away from Γ wasn't calculated. Only some are described one by one, mostly the strongest. Intensities are areas, averaged over directions and for a mole of the formula as it's written. A relative one has the largest as 100. Brackets give the direction of the field that is absorbed. Only the main shares of the kinetic energy are given. A line with no motion named may still stretch bonds.", "The remaining notes are on the crystal's structure and ground state.", "r²SCAN+rVV10 puts Cu's and Ag's filled d levels too high, so such a compound's gap is typically 0.6 to 1.1 eV too narrow, and can close."], "values": {"infrared_active_lines": 10, "strongest_line_cm-1": 353, "its_intensity_km_per_mol": 645, "total_intensity_km_per_mol": 1621, "highest_polar_longitudinal_frequency_cm-1": 372, "lines": [{"frequency_cm-1": 30, "symmetry": "E (⊥ c)", "relative_intensity": 0, "raman_active": true, "kinetic_energy": "Ag 40%, Se 30%, Cd 30%"}, {"frequency_cm-1": 76, "symmetry": "E (⊥ c)", "relative_intensity": 2, "raman_active": true, "kinetic_energy": "Cd 61%, Se 32%"}, {"frequency_cm-1": 129, "symmetry": "E (⊥ c)", "relative_intensity": 25, "raman_active": true, "kinetic_energy": "Ag 39%, Se 37%, Cd 20%"}, {"frequency_cm-1": 155, "symmetry": "B2 (∥ c)", "relative_intensity": 19, "raman_active": true, "kinetic_energy": "Se 75%"}, {"frequency_cm-1": 159, "symmetry": "B2 (∥ c)", "relative_intensity": 15, "raman_active": true, "kinetic_energy": "Cd 47%, Se 43%"}, {"frequency_cm-1": 175, "symmetry": "E (⊥ c)", "relative_intensity": 3, "raman_active": true, "kinetic_energy": "Se 65%, Cd 30%"}, {"frequency_cm-1": 187, "symmetry": "E (⊥ c)", "relative_intensity": 37, "raman_active": true, "kinetic_energy": "Se 72%, Cd 26%"}, {"frequency_cm-1": 343, "symmetry": "B2 (∥ c)", "relative_intensity": 50, "raman_active": true, "kinetic_energy": "Al 82%, Se 17%", "motion": "stretches Al–Se"}, {"frequency_cm-1": 353, "symmetry": "E (⊥ c)", "relative_intensity": 100, "raman_active": true, "kinetic_energy": "Al 83%, Se 17%", "motion": "stretches Al–Se"}], "all_absorbing_lines_cm-1": [30, 54, 76, 129, 155, 159, 175, 187, 343, 353], "their_relative_intensities": [0, 0, 2, 25, 19, 15, 3, 37, 50, 100]}, "structure": {"cell": {"a": 6.05, "c": 11.49}, "sites": [["Ag", "2a", 0, 0, 0], ["Cd", "4d", 0, 0.5, 0.25], ["Al", "2b", 0, 0, 0.5], ["Se", "8i", 0.2317, 0.2317, 0.3837]], "relaxed_in": "r²SCAN+rVV10", "starting_structure": "a calculated one, made by putting other elements into a structure from the Materials Project or the Crystallography Open Database and relaxing it with the learned potential PET-OMat"}, "ground_state": {"method": "r²SCAN+rVV10", "program": "dft", "energy_above_hull_meV_per_atom": 0, "magnetic_order": "none"}, "notes_on_the_results": {"notes": ["The Born charges, as means over directions and each element's atoms, are 1.16 for Ag, 2.26 for Cd, 2.48 for Al and −2.04 for Se."]}, "run_times": {"this_property": ["r²SCAN+rVV10 finite-difference Γ-point phonons with their ground state (8 atoms, 5×5×5 k-mesh): 3.6 min on 16 vCPUs (AMD EPYC).", "r²SCAN DFPT permittivity and Born charges with their ground state (8 atoms, 5×5×5 k-mesh, 10×10×10 k-mesh for the field's response in a reduced basis): 74 s on one H100 GPU.", "Together these used 57 vCPU-minutes and 74 s of an H100."]}}